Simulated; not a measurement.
{"formula": "FeRu2Ir6", "space_group": "C2/m", "property": "Mössbauer parameters", "of": {"nucleus": "99Ru"}, "method": {"name": "r²SCAN", "program": "dft", "known_error": "In our tests its isomer shifts missed 11 measured ones by 0.06 mm/s on average, of a range of 1.9."}, "notes": ["The parameters are for atoms at rest. Velocities are for the γ ray of 89.4 keV. The coupling is eQVzz, for the excited level's tabulated quadrupole moment Q of +231 mb (Stone, IAEA, INDC(NDS)-0833, 2021).", "The hyperfine field rests on the calculated magnetic order, leaves out its orbital and dipolar parts, which can be as large, and isn't given as a value. In our tests on two oxides, with parallel spins, it was 0.9 and 2.9 times the measured one.", "The isomer shift is against Ru metal, from the density at the nucleus by a straight line that is fitted to the measured shifts of 11 sites. Four of those are complex ions, which we calculated in salts of our own choice. We haven't compared this nucleus's calculated couplings with measured ones.", "Spin–orbit coupling is left out, which can move the gradients at and beside Ir. In our tests it moved some heavy elements' by next to nothing, and Bi's in Bi₂Se₃ by over half.", "The gradients are those of the magnetic state, whose order, uneven filling of the orbitals or slight distortion can give a site a gradient or an asymmetry that the structure's symmetry forbids.", "Where the asymmetry is near 1, the signs and Vzz's axis say little.", "The remaining notes are on the crystal's structure and ground state.", "r²SCAN puts the magnetic metals Cr, Fe and Co too low in energy beside many of their compounds, so one that has been made can seem unstable, most of all where that element is among its competing phases.", "r²SCAN can give a metal moments that are too large, or that the real one lacks, and can choose the wrong order."], "values": {"sites": {"Ru": {"isomer_shift_mm_per_s": -0.14, "quadrupole_coupling_mm_per_s": 0.12, "Vzz_1e21_V_per_m2": 1.58, "asymmetry": 0.96, "Vzz_axis": "at 49° to its shortest bond (to Ir)", "contact_hyperfine_field_T": null}}}, "structure": {"cell": {"a": 11.427, "b": 3.815, "c": 6.03, "beta": 108.34}, "sites": [["Fe", "2a", 0, 0, 0], ["Ru", "4i", 0.4432, 0, 0.6629], ["Ir", "4i", 0.1081, 0, 0.6636], ["Ir", "4i", 0.2192, 0, 0.3325], ["Ir", "4i", 0.3345, 0, 0.0024]], "relaxed_in": "r²SCAN", "starting_structure": "a calculated one from the Alexandria database"}, "ground_state": {"method": "r²SCAN", "program": "dft", "energy_above_hull_meV_per_atom": 51, "magnetic_order": "antiferromagnetic"}, "notes_on_the_results": {"notes": ["At Ru the calculation gives a contact hyperfine field of size 4.0 T.", "By Löwdin's projections, Ru's d orbitals hold 7.25 electrons, and dxy + dx²−y² − (dxz + dyz)/2 − dz² is 0.00, with z along the axis of Vzz. These counts move charge from anions to cations, so they compare only between sites with like neighbours, and to about 0.03 electron. A positive imbalance makes Vzz more positive, but uneven p orbitals, which aren't counted, often outweigh it."]}, "run_times": {"this_property": ["r²SCAN single point with electric field gradients, 2 runs (18 atoms, spin-polarised): 2.1 min (432 k-points) and 3.8 min (864 k-points) on 16 vCPUs (AMD EPYC).", "r²SCAN single point (18 atoms, 432 k-points, spin-polarised): 2.8 min on 16 vCPUs (AMD EPYC).", "Together these used 2.3 vCPU-hours."]}}